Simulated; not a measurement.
{"formula": "HfZr6Ti2", "space_group": "P6/mmm", "property": "electric field gradients and quadrupole couplings", "method": {"name": "r²SCAN", "program": "dft", "known_error": "In our tests on 74 crystals, 83 quadrupole couplings of various elements lay typically 10% from the measured ones, and within 25% four times in five, though small ones can be far off."}, "notes": ["The gradients are for atoms at rest. Vzz is the tensor's principal value of largest size. A coupling is the size of eQVzz/h, for the isotope's tabulated quadrupole moment Q (Stone, IAEA, INDC(NDS)-0833, 2021).", "Spin–orbit coupling is left out, which can move the gradients at and beside Hf. In our tests it moved some heavy elements' by next to nothing, and Bi's in Bi₂Se₃ by over half."], "caution": "Some of these results are doubtful; see the notes after them.", "structure": {"cell": {"a": 8.537, "c": 3.056}, "sites": [["Hf", "1a", 0, 0, 0], ["Zr", "6k", 0.3367, 0, 0.5], ["Ti", "2c", "1/3", "2/3", 0]], "relaxed_in": "r²SCAN", "starting_structure": "a calculated one from the Alexandria database"}, "values": {"sites": {"Hf": {"Vzz_1e21_V_per_m2": -4.79, "asymmetry": 0.0, "isotope": "177Hf", "quadrupole_coupling_size_MHz": 390, "highest_NQR_line_MHz": 83.6}, "Zr": {"Vzz_1e21_V_per_m2": -6.21, "asymmetry": 0.4, "isotope": "91Zr", "quadrupole_coupling_size_MHz": 26.4, "highest_NQR_line_MHz": 7.7}, "Ti": {"Vzz_1e21_V_per_m2": -1.56, "asymmetry": 0.0, "Vzz_axis": "along c (towards a neighbouring Ti)", "isotope": "49Ti", "quadrupole_coupling_size_MHz": 9.33, "highest_NQR_line_MHz": 2.0}}}, "ground_state": {"method": "r²SCAN", "program": "dft", "energy_above_hull_meV_per_atom": 52, "magnetic_order": "none"}, "notes_on_the_results": {"notes": ["At Hf and Zr, a coarser mesh of k-points may change the gradient by up to a quarter, or by 0.04 × 10²¹ V/m² where it is small."]}, "run_times": {"this_property": ["r²SCAN single point with electric field gradients (9 atoms, 2,700 k-points): 17 s on 16 vCPUs (AMD EPYC).", "r²SCAN single point with electric field gradients (9 atoms, 1,344 k-points): 31 s on 4 vCPUs (AMD EPYC).", "Together these used 6.6 vCPU-minutes."]}}